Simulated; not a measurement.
{"material": "AlN with In on 16.7% of the cation sites, as a (0001) film at +3% biaxial strain", "series": ["AlN with 8 X on cation sites, in a cell of 48 formula units, as a film at +3% strain: the element X changes", "AlN with n In on cation sites, in a cell of 48 formula units, as a film at +3% strain: the number n changes", "AlN with 8 In on cation sites, in a cell of 48 formula units, as a film: the strain changes"], "method": "Plane-wave PAW DFT in our DFT code, with static nuclei, in a neutral periodic cell of 48 formula units, Al40In8N48. Structures were searched with the learned potential PET-MAD, which also proposed the steps, and relaxed on r²SCAN+rVV10's forces at the k-point (¼, ¼, ¼). Values in r²SCAN, PBEsol and LDA are each relaxed again in that functional, on its own lattice, and HSE06's are single points on the r²SCAN+rVV10 structures. Energies, gaps and charges are taken on four k-points that include Γ, after a search for lower electronic states, which also tries spin in the main method, and in the others if the gap is narrow. A gap is between the last filled and the first empty level there, a defect's included. The smooth cutoff is centred at 570 eV, or 510 eV in HSE06. The film is a bulk cell with no surfaces, whose plane is held at this strain from the same composition's stress-free wurtzite phase (positive is tensile). Its height is free. The cations are in one fixed quasi-random arrangement. Coordinations are Hoppe's effective ones, with their weighted bond lengths. The layered structure is the wurtzite's own cell, relaxed with each column's mean buckling held at zero, so it needn't be a minimum. Two cells' levels are lined up by the mean electrostatic potential at their N atoms. There is no vibrational, surface or interface energy.", "known_errors": ["The checks against measurements give mean differences, for r²SCAN+rVV10 unless another method is named. Our marks were set beforehand. A value's is in brackets, and changes between compositions or stresses have to be within 50% of their size, with 80% going the right way.", "The lattice constant a, against AlScN and GaScN films: 0.8% off on 13 values (mark 1%); the changes are 31% off; 9 of 9 go the right way. This met our marks.", "The ratio c/a, against AlScN, AlBN, GaScN and ZnMgO films: 0.9% off on 20 values (mark 1.5%); the changes are 33% off; 12 of 12 go the right way. This met our marks.", "The HSE06 gap, against AlScN, AlBN, AlYN and ZnMgO films: 12% off on 13 values (mark 10%); the changes are 39% off; 7 of 8 go the right way. This missed our marks.", "The dopant's share past which rock salt is lower than wurtzite, against where it first appears in films: 33% off on 4 values (mark 25%). This missed our marks. It's 49% against 35 to 40% in AlScN, 37% against 58% in ZnMgO, and 19% against 30% in AlCrN.", "Other dopants weren't checked, nor the effects of vacancies or strain.", "VASP's r²SCAN+rVV10 differs by 1% on 7 energies (of 339 meV per formula unit on average).", "In undoped crystals, on 33 energies (of 350 meV per formula unit on average), the differences from the RPA are 3% for r²SCAN+rVV10, 5% for r²SCAN, 9% for PBEsol, 6% for LDA and 4% for HSE06.", "A doped cell's stress-free phases are searched twice, the second time harder. So a lower form may remain.", "Another quasi-random arrangement of the dopants changed 36 energies between phases by 5% on average, and 27 meV per formula unit at most."], "energy_over_the_wurtzite_phase_meV_per_formula_unit": {"layered hexagonal (held flat)": {"r²SCAN+rVV10": 302.4, "r²SCAN": 309.0, "PBEsol": 273.3, "LDA": 279.3, "HSE06": 301.4, "methods_agree_on_the_sign": "yes"}}, "lowest_of_these": {"r²SCAN+rVV10": "wurtzite", "r²SCAN": "wurtzite", "PBEsol": "wurtzite", "LDA": "wurtzite", "HSE06": "wurtzite"}, "changes": {"from": "AlN with In on 16.7% of the cation sites, as a (0001) film at 0% biaxial strain", "the layered hexagonal (held flat) phase's energy over the wurtzite phase's, in meV per formula unit": {"r²SCAN+rVV10": -206.5, "r²SCAN": -200.8, "PBEsol": -200.7, "LDA": -210.3, "HSE06": -202.3, "methods_agree_on_the_sign": "yes"}, "the wurtzite phase's gap, in eV": {"r²SCAN+rVV10": -0.43, "r²SCAN": -0.42, "PBEsol": -0.41, "LDA": -0.42, "HSE06": -0.44, "methods_agree_on_the_sign": "yes"}, "the wurtzite phase's last filled and first empty levels, in eV": {"HSE06": [0.25, -0.19]}}, "phases": {"wurtzite": {"search": "PET-MAD relaxed 17 starts, of which 17 kept this phase, and r²SCAN+rVV10 refined 1.", "r²SCAN+rVV10": {"a_A": 3.267, "c_A": 5.005, "c_over_a": 1.532, "mean_u": 0.3894, "least_and_most_buckling_of_a_column_A": [0.32, 0.63], "volume_per_cation_site_A3": 23.13, "by_element": {"Al": {"coordination": 4.0, "bond_A": 1.928, "bader_charge_e": 2.49}, "In": {"coordination": 4.0, "bond_A": 2.146, "bader_charge_e": 1.56}, "N": {"coordination": 3.8, "bond_A": 1.946, "bader_charge_e": -2.33}}, "mean_stress_in_the_plane_GPa": 11.6}, "r²SCAN": {"a_A": 3.272, "c_A": 5.015}, "PBEsol": {"a_A": 3.274, "c_A": 5.012}, "LDA": {"a_A": 3.248, "c_A": 4.972}, "gap_eV": {"r²SCAN+rVV10": 2.99, "r²SCAN": 3.0, "PBEsol": 2.43, "LDA": 2.63, "HSE06": 3.76}}, "layered hexagonal (held flat)": {"r²SCAN+rVV10": {"a_A": 3.267, "c_A": 4.464, "c_over_a": 1.366, "mean_u": 0.5, "least_and_most_buckling_of_a_column_A": [0.0, 0.0], "volume_per_cation_site_A3": 20.63, "by_element": {"Al": {"coordination": 3.8, "bond_A": 1.891, "bader_charge_e": 2.52}, "In": {"coordination": 4.4, "bond_A": 2.109, "bader_charge_e": 1.65}, "N": {"coordination": 3.7, "bond_A": 1.913, "bader_charge_e": -2.37}}, "mean_stress_in_the_plane_GPa": -12.3}, "r²SCAN": {"a_A": 3.272, "c_A": 4.478}, "PBEsol": {"a_A": 3.274, "c_A": 4.472}, "LDA": {"a_A": 3.248, "c_A": 4.428}, "gap_eV": {"r²SCAN+rVV10": 2.78, "r²SCAN": 2.78, "PBEsol": 2.23, "LDA": 2.45, "HSE06": 3.53}, "last_filled_and_first_empty_levels'_shifts_from_the_wurtzite_phase_eV": {"HSE06": [0.89, 0.66]}}}, "r²SCAN+rVV10_structure_of_the_wurtzite_phase": {"cell_A": [[9.802, 0.0, 0.0], [0.0, 11.318, 0.0], [0.0, 0.0, 10.01]], "fractional_positions": {"Al": "0.0020 0.0006 0.9999; 0.1640 0.2480 0.9995; 0.9992 0.1627 0.2491; 0.1615 0.4106 0.2469; 0.9956 0.0007 0.5005; 0.1603 0.2500 0.4995; 0.9990 0.1659 0.7496; 0.1596 0.4110 0.7547; 0.0037 0.5023 0.9964; 0.1609 0.7528 0.0016; 0.0022 0.6711 0.2503; 0.1598 0.9206 0.2465; 0.9969 0.4997 0.5053; 0.1569 0.7556 0.5014; 0.9971 0.6677 0.7504; 0.1601 0.9209 0.7547; 0.3295 0.9997 0.0007; 0.4998 0.2501 0.0043; 0.3305 0.1697 0.2457; 0.5026 0.4067 0.2481; 0.5040 0.2458 0.4957; 0.3306 0.1632 0.7536; 0.3301 0.4939 0.0069; 0.4990 0.7520 0.9977; 0.5024 0.9231 0.2526; 0.5078 0.7545 0.5072; 0.5007 0.9199 0.7512; 0.8345 0.2503 0.9955; 0.6693 0.1627 0.2542; 0.6730 0.9989 0.5011; 0.8345 0.2488 0.5048; 0.6684 0.1650 0.7460; 0.8381 0.4173 0.7516; 0.6656 0.4997 0.9968; 0.8409 0.7500 0.9970; 0.8385 0.9186 0.2540; 0.6736 0.4999 0.5073; 0.8357 0.7497 0.5051; 0.6742 0.6711 0.7520; 0.8386 0.9159 0.7469", "In": "0.3305 0.0017 0.4954; 0.5025 0.4087 0.7489; 0.3305 0.6703 0.2432; 0.3302 0.4962 0.4887; 0.3291 0.6715 0.7493; 0.6690 0.0005 0.9965; 0.8379 0.4134 0.2473; 0.6698 0.6705 0.2481", "N": "0.9984 0.0025 0.1913; 0.1615 0.2470 0.1902; 0.9971 0.1648 0.4428; 0.1433 0.4081 0.4359; 0.9992 0.0035 0.6918; 0.1645 0.2470 0.6934; 0.9996 0.1655 0.9408; 0.1648 0.4129 0.9458; 0.0163 0.5109 0.1856; 0.1499 0.7619 0.1889; 0.9980 0.6642 0.4438; 0.1469 0.9130 0.4355; 0.0014 0.5007 0.6972; 0.1462 0.7626 0.6910; 0.0022 0.6656 0.9400; 0.1650 0.9181 0.9459; 0.3315 0.0026 0.1969; 0.5030 0.2423 0.1950; 0.3305 0.1855 0.4351; 0.5213 0.4087 0.4412; 0.3293 0.9982 0.7094; 0.4983 0.2279 0.6845; 0.3329 0.1676 0.9465; 0.4973 0.4155 0.9611; 0.3324 0.4802 0.1997; 0.5018 0.7708 0.1827; 0.3331 0.6873 0.4612; 0.5169 0.9125 0.4419; 0.3155 0.4900 0.7001; 0.5170 0.7592 0.6957; 0.3299 0.6638 0.9678; 0.4841 0.9118 0.9383; 0.6706 0.9996 0.2103; 0.8336 0.2321 0.1858; 0.6712 0.1647 0.4459; 0.8345 0.4151 0.4619; 0.6709 0.9993 0.6963; 0.8343 0.2502 0.6957; 0.6654 0.1836 0.9349; 0.8363 0.4179 0.9455; 0.6529 0.4926 0.1832; 0.8504 0.7599 0.1872; 0.6693 0.6654 0.4620; 0.8352 0.9143 0.4468; 0.6823 0.5078 0.6969; 0.8365 0.7514 0.6951; 0.6688 0.6685 0.9453; 0.8512 0.9097 0.9357"}}, "run_times": ["one phase's search with PET-MAD, and its r²SCAN+rVV10 relaxations in our DFT code (96 atoms): 136 s on 4 vCPUs (AMD EPYC).", "one phase's search with PET-MAD, and its r²SCAN+rVV10 relaxations in our DFT code (96 atoms): 100 s on 8 vCPUs (AMD EPYC).", "one phase's r²SCAN+rVV10 relaxations in our DFT code as a clamped film, with starts and steps from PET-MAD (96 atoms): 85 s on 8 vCPUs (AMD EPYC).", "one route's r²SCAN+rVV10 relaxations and elastic bands in our DFT code, with starts and steps from PET-MAD (96 atoms): 593 s on 8 vCPUs (Intel Xeon).", "r²SCAN+rVV10 single points in our DFT code, with a search for lower electronic states and Bader charges (96 atoms): 838 s on 8 vCPUs (Intel Xeon).", "the phases, bands and saddle relaxed again in r²SCAN, in our DFT code, with steps from PET-MAD (96 atoms): 793 s on 8 vCPUs (Intel Xeon).", "r²SCAN single points in our DFT code, with a search for lower electronic states (96 atoms): 90 s on 8 vCPUs (Intel Xeon).", "the phases, bands and saddle relaxed again in PBEsol, in our DFT code, with steps from PET-MAD (96 atoms): 227 s on 8 vCPUs (Intel Xeon).", "PBEsol single points in our DFT code, with a search for lower electronic states (96 atoms): 54 s on 8 vCPUs (Intel Xeon).", "the phases, bands and saddle relaxed again in LDA, in our DFT code, with steps from PET-MAD (96 atoms): 249 s on 8 vCPUs (Intel Xeon).", "LDA single points in our DFT code, with a search for lower electronic states (96 atoms): 50 s on 8 vCPUs (Intel Xeon).", "HSE06 single points in our DFT code, with a search for lower electronic states (96 atoms): 747 s on 16 vCPUs (Intel Xeon 6975P-C)."]}